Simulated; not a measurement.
{"formula": "Sr3Bi2V3O14", "space_group": "P-1", "property": "relaxed structure and formation energy", "method": {"name": "r²SCAN", "program": "dft", "known_error": "On oxides and halides in our tests, it missed measured formation enthalpies by 0.07 eV per atom and volumes by 1% on average. Its competing phases and elements may have used any of our builds. Put on one zero, their energies agreed within 0.13 meV per atom in nine of ten, but about one magnetic run in fifty ended in another state."}, "notes": ["A learned potential took the relaxation's first steps, and DFT finished it. No distortion of lower symmetry was looked for, except any that an order of spins or orbitals brings, so the crystal may be unstable against one.", "The values with spin–orbit coupling rest on a further run, with no atom moved. All the others leave it out. In our tests on four compounds of Pb, formation energies lay 0.12 eV per atom below measured enthalpies on average without the coupling, and 0.03 below with it.", "The hull is built from a list of measured and predicted phases of these elements, in the same method. Most of those were relaxed by a learned potential and then loosely by DFT, which in a few left the potential's cell as it was.", "In our tests the cohesive energies of 22 transition metals missed by 0.4 eV per atom on average, and a compound carries its elements' errors in proportion.", "Without spin–orbit coupling, which lowers free atoms of Tl, Pb, Bi and Po, the cohesive energy is too high.", "The states at the Fermi level are averaged over about 0.1 eV.", "A label such as Sr1 counts that element's sites, in the structure's order.", "The formation energy is relative to fcc Sr (ferromagnetic in r²SCAN, unlike the real metal; the moments lower that metal by about 8 meV per Sr atom), rhombohedral Bi, bcc V and O₂ molecules."], "caution": "Some of these results are doubtful; see the notes after them.", "values": {"formation_energy_eV_per_atom": -2.546, "energy_above_hull_meV_per_atom": 50, "cohesive_energy_eV_per_atom": 5.44, "band_gap_eV": 0.0, "states_at_fermi_level_per_eV_per_atom": 0.21, "unenhanced_sommerfeld_coefficient_mJ_per_K2_per_mol_of_atoms": 0.49, "density_g_per_cm3": 5.47, "volume_Å3_per_atom": 14.6, "magnetic_order": "none", "formation_energy_with_spin_orbit_eV_per_atom": -2.504, "band_gap_with_spin_orbit_eV": 0.0, "states_at_fermi_level_with_spin_orbit_per_eV_per_atom": 0.21, "dimensions_of_bonding": 3, "is_polar": false, "nearest_neighbours_Å": {"V–O": 1.67, "Bi–O": 2.1, "Sr–O": 2.51}, "neighbours": {"Sr1 and Sr3": "9 O at 2.51 to 3.23 Å [more O from 3.61 Å]", "Sr2": "9 O at 2.51 to 2.94 Å", "Bi1": "7 O (5 at 2.14 to 2.37 and 2 at 2.73 to 2.77 Å)", "Bi2": "6 O at 2.10 to 2.54 Å", "V1, V2 and V3": "4 O at 1.67 to 1.75 Å [VO₄ tetrahedron, angles 102 to 117°]", "O1": "1 V at 1.71 Å, 1 Bi at 2.35 Å (V–O–Bi 174°) and 2 Sr at 2.94 and 3.23 Å", "O2": "1 V at 1.69 Å, 2 Sr at 2.60 and 3.15 Å and 1 Bi at 2.77 Å", "O3, O6, O10 and O12": "1 V at 1.72 to 1.75 Å, 1 Bi at 2.36 to 2.54 Å and 2 Sr at 2.60 to 2.87 Å", "O4": "1 V at 1.70 Å and 3 Sr (1 at 2.51, 1 at 2.52 and 1 at 3.01 Å)", "O5 and O11": "2 Bi at 2.10 to 2.18 Å (104 to 107° apart) and 2 Sr at 2.51 to 2.66 Å", "O7 and O13": "1 V at 1.73 Å, 1 Bi at 2.29 to 2.31 Å (V–O–Bi 129 to 147°) and 1 Sr at 2.69 to 2.71 Å", "O8": "1 V at 1.69 Å, 1 Sr at 2.58 Å and 1 Bi at 2.73 Å", "O9": "1 V at 1.68 Å and 3 Sr (1 at 2.65, 1 at 2.69 and 1 at 3.01 Å)", "O14": "1 V at 1.67 Å and 2 Sr at 2.52 and 2.63 Å"}, "shortest_distances_of_other_pairs_Å": {"Sr–V": 3.31, "Bi–Bi": 3.41, "Bi–V": 3.64, "Sr–Bi": 3.74}, "lowest_mixture_of_other_formulas": [{"formula": "SrBiVO5", "space_group": "P-1", "share_of_atoms": 0.727, "formation_energy_eV_per_atom": -2.526, "structure_is_from": "OQMD"}, {"formula": "Sr2V2O7", "space_group": "P-1", "share_of_atoms": 0.25, "formation_energy_eV_per_atom": -3.033, "structure_is_from": "the Materials Project"}, {"formula": "O2", "space_group": "C2/m", "share_of_atoms": 0.023, "formation_energy_eV_per_atom": -0.028, "structure_is_from": "the Materials Project"}], "energy_above_that_mixture_meV_per_atom": 50}, "structure": {"cell": {"a": 7.039, "b": 7.122, "c": 13.818, "alpha": 96.68, "beta": 97.24, "gamma": 108.55}, "sites": [["Sr", "2i", 0.24, 0.3416, 0.3179], ["Sr", "2i", 0.2454, 0.9113, 0.0589], ["Sr", "2i", 0.2515, 0.7916, 0.5433], ["Bi", "2i", 0.2552, 0.621, 0.8173], ["Bi", "2i", 0.2532, 0.0943, 0.7993], ["V", "2i", 0.2391, 0.8487, 0.2942], ["V", "2i", 0.2376, 0.3864, 0.0578], ["V", "2i", 0.3013, 0.3383, 0.5823], ["O", "2i", 0.0276, 0.3932, 0.1058], ["O", "2i", 0.0843, 0.6278, 0.316], ["O", "2i", 0.1008, 0.9645, 0.2229], ["O", "2i", 0.1316, 0.3442, 0.4844], ["O", "2i", 0.1484, 0.7981, 0.7219], ["O", "2i", 0.1509, 0.1821, 0.9639], ["O", "2i", 0.2057, 0.1274, 0.6359], ["O", "2i", 0.3452, 0.5983, 0.0123], ["O", "2i", 0.3533, 1.0109, 0.3997], ["O", "2i", 0.3665, 0.5602, 0.6658], ["O", "2i", 0.37, 0.9218, 0.8968], ["O", "2i", 0.3909, 0.3262, 0.1485], ["O", "2i", 0.4117, 0.8104, 0.2222], ["O", "2i", 0.4742, 0.6578, 0.4464]], "relaxed_in": "r²SCAN", "before_relaxation": {"source": "a calculated one from the Alexandria database", "space_group": "P-1", "cell": {"a": 7.107, "b": 7.352, "c": 14.013, "alpha": 97.4, "beta": 96.64, "gamma": 108.79}, "sites": [["Sr", "2i", 0.2363, 0.3417, 0.3184], ["Sr", "2i", 0.243, 0.9072, 0.0558], ["Sr", "2i", 0.2599, 0.803, 0.5478], ["Bi", "2i", 0.2538, 0.6232, 0.8147], ["Bi", "2i", 0.2563, 0.0909, 0.8018], ["V", "2i", 0.2327, 0.8443, 0.2909], ["V", "2i", 0.2383, 0.384, 0.057], ["V", "2i", 0.3043, 0.3389, 0.582], ["O", "2i", 0.0184, 0.3781, 0.1014], ["O", "2i", 0.0741, 0.618, 0.3046], ["O", "2i", 0.1003, 0.9668, 0.223], ["O", "2i", 0.1254, 0.3263, 0.4835], ["O", "2i", 0.1492, 0.7995, 0.7206], ["O", "2i", 0.1576, 0.1768, 0.9635], ["O", "2i", 0.2184, 0.1353, 0.6397], ["O", "2i", 0.3383, 0.5934, 0.0099], ["O", "2i", 0.3489, 0.9954, 0.4004], ["O", "2i", 0.3673, 0.5641, 0.663], ["O", "2i", 0.3767, 0.9205, 0.8967], ["O", "2i", 0.3936, 0.3387, 0.1515], ["O", "2i", 0.4065, 0.8116, 0.2169], ["O", "2i", 0.467, 0.6529, 0.4479]]}}, "notes_on_the_results": {"notes": ["Through its 9 O, Sr1 shares faces with 1 Sr and 1 Bi, edges with 3 Sr, 2 Bi and 3 V, and corners with 2 Sr and 2 V. Through its 9 O, Sr2 shares a face with 1 Bi, edges with 3 Sr, 4 Bi and 3 V, and corners with 1 Sr and 1 V. Through its 9 O, Sr3 shares a face with 1 Sr, edges with 4 Sr, 2 Bi and 2 V, and corners with 1 Sr, 1 Bi and 4 V. Through its 7 O, Bi1 shares faces with 2 Sr, edges with 3 Sr and 1 Bi, and corners with 1 Sr and 5 V. Through its 6 O, Bi2 shares edges with 5 Sr and 1 Bi, and corners with 4 V. Through its 4 O, V1 shares edges with 3 Sr, and corners with 2 Sr and 3 Bi. Through its 4 O, V2 shares edges with 3 Sr, and corners with 1 Sr and 4 Bi. Through its 4 O, V3 shares edges with 2 Sr, and corners with 4 Sr and 2 Bi.", "No other structure of this formula was found to lie lower.", "No lower state came from starting with parallel or opposed spins. The relaxation ended with a net 0.57 μB in its cell of 44 atoms, which counts as only a trace, so the final run had no spin.", "Its Fermi level lies about 0.2 eV below a gap of about 2.9 eV, with 2 holes between them for every 44 atoms. A functional without exact exchange, or a high symmetry, can spread out a carrier that the real crystal traps."]}, "run_times": {"relaxation_and_ground_state": ["The learned potential PET-OMat, first guess at the structure, which DFT may not use (44 atoms): 18 s on 4 vCPUs (AMD EPYC).", "r²SCAN single point, 18 runs: from 8 s (44 atoms, 32 k-points, light settings) to 1.9 min (44 atoms, 168 k-points) on 16 vCPUs, summing to 15 min.", "r²SCAN relaxation (44 atoms, 72 k-points, spin-polarised, 10 steps): 5.1 min on 16 vCPUs (Intel Xeon).", "r²SCAN single point with band energies (44 atoms, 84 k-points, bands at 164 k-points): 2.0 min on 16 vCPUs (Intel Xeon).", "r²SCAN single point with density of states (44 atoms, 32 k-points, 256-point k-mesh for the density of states): 76 s on 16 vCPUs (Intel Xeon).", "r²SCAN+SOC single point with density of states (44 atoms, 32 k-points, 256-point k-mesh for the density of states): 5.0 min on 16 vCPUs (Intel Xeon).", "Together these used 7.5 vCPU-hours."]}}